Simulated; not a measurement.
{"formula": "Ni2In3", "space_group": "P-3m1", "property": "shifts of the vibrations at Γ with pressure", "method": {"name": "harmonic modes at Γ, from force constants by perturbation theory in r²SCAN, in cells with 2% less and more volume, with the shape and atoms relaxed", "program": "The DFT code, with our own scripts for the modes and their slopes", "known_error": "In our only test on a metal, Sb, the slope was nearly twice the measured one, while in 14 insulators without moments, half of 62 measured slopes, all under 10 cm⁻¹ per GPa, were met within 0.4."}, "notes": ["A Grüneisen parameter is −d ln ν/d ln V, and a slope is that times the frequency over the bulk modulus, both at zero pressure and 0 K.", "In our tests, two codes' Grüneisen parameters differed by up to 0.15 for lines above 170 cm⁻¹, and mostly by up to 0.4 for those from 90 to 150, and none under 90 was compared. For a line near 90 cm⁻¹ that pressure softens fast, they were −5.9 and −4.4.", "The k-points can move a metal's low modes far: in our tests a denser mesh raised one by half in one metal, and made a large imaginary one real in another."], "caution": "Some of these results are doubtful; see the notes after them.", "structure": {"cell": {"a": 4.384, "c": 5.286}, "sites": [["Ni", "2d", "1/3", "2/3", 0.1413], ["In", "1a", 0, 0, 0], ["In", "2d", "1/3", "2/3", 0.6466]], "relaxed_in": "r²SCAN", "starting_structure": "a measured one from the Crystallography Open Database"}, "values": {"highest_mode_slope_cm-1_per_GPa": 4.1, "highest_mode_gruneisen_parameter": 2.09, "least_gruneisen_parameter_of_modes_from_50_cm-1": 1.4, "modes": [{"frequency_cm-1": 112, "symmetry": "A2u", "allowed_in": "infrared", "gruneisen_parameter": 1.4, "slope_cm-1_per_GPa": 1.4, "kinetic_energy_and_motion": "In 88%"}, {"frequency_cm-1": 115, "symmetry": "Eu", "allowed_in": "infrared", "gruneisen_parameter": 2.2, "slope_cm-1_per_GPa": 2.3, "kinetic_energy_and_motion": "In 75%, Ni 25%"}, {"frequency_cm-1": 116, "symmetry": "Eg", "allowed_in": "Raman", "gruneisen_parameter": 1.9, "slope_cm-1_per_GPa": 2.0, "kinetic_energy_and_motion": "In 72%, Ni 28%"}, {"frequency_cm-1": 133, "symmetry": "A1g", "allowed_in": "Raman", "gruneisen_parameter": 1.7, "slope_cm-1_per_GPa": 2.1, "kinetic_energy_and_motion": "In 63%, Ni 37%"}, {"frequency_cm-1": 162, "symmetry": "Eg", "allowed_in": "Raman", "gruneisen_parameter": 2.8, "slope_cm-1_per_GPa": 4.1, "kinetic_energy_and_motion": "Ni 72%, In 28%"}, {"frequency_cm-1": 197, "symmetry": "Eu", "allowed_in": "infrared", "gruneisen_parameter": 2.25, "slope_cm-1_per_GPa": 4.1, "kinetic_energy_and_motion": "In 51%, Ni 49%"}, {"frequency_cm-1": 211, "symmetry": "A2u", "allowed_in": "infrared", "gruneisen_parameter": 2.03, "slope_cm-1_per_GPa": 3.9, "kinetic_energy_and_motion": "Ni 63%, In 37%"}, {"frequency_cm-1": 213, "symmetry": "A1g", "allowed_in": "Raman", "gruneisen_parameter": 2.09, "slope_cm-1_per_GPa": 4.1, "kinetic_energy_and_motion": "Ni 63%, In 37%"}], "bulk_modulus_GPa": 109, "percent_change_of_axes_for_1_percent_of_volume": {"a": 0.35, "c": 0.29}}, "ground_state": {"method": "r²SCAN", "program": "dft", "energy_above_hull_meV_per_atom": 0, "magnetic_order": "none"}, "notes_on_the_results": {"notes": ["If it's really a metal, free electrons largely hide the infrared lines.", "A separate calculation of its harmonic spectrum, by frozen waves, found no imaginary mode at its own wavevectors."]}, "run_times": {"this_property": ["r²SCAN relaxation in a fixed cell, 5 runs (5 atoms, 1,152 k-points): from 9 s to 25 s (both of those: 4 steps) on 16 vCPUs (AMD EPYC), summing to 67 s.", "r²SCAN DFPT Γ-point phonons with their ground state, 3 runs (5 atoms, 1,152 k-points): 99 s to 3.2 min each on 16 vCPUs (AMD EPYC), summing to 7.3 min.", "Together these used 2.2 vCPU-hours."]}}